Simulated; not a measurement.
{"formula": "Sr(NO3)2", "space_group": "Pa-3", "property": "point defect", "of": {"defect": "F on O's site"}, "method": {"name": "DD-RSH-CAM supercell at one k-point, with the atoms held where r²SCAN left them after a search in PBEsol, and corrected for its size", "program": "VASP 6.6.1, with our DFT code for the band gap and the permittivities, and pydefect 0.10.1 for the correction", "known_error": "Seventeen donors' levels were 0.19 eV from measured ones on average, but the six deeper than 0.1 eV were 0.4 off and the worst 1.7."}, "notes": ["Charges from +1 to −1 were calculated, in a supercell of 72 atoms whose images lie 11.0 Å apart. There, at one mean-value k-point, away from Γ, VASP relaxed ten defect structures with PBEsol, and then, with r²SCAN, the best at each charge that the defect held. A relaxation stops, often at its first step in the second functional, once it is predicted to gain under 4 meV more in the first or 8 meV in the second, and that gain is counted. One that runs out of steps may have up to 50 meV left. The size correction (after Kumagai and Oba) uses a static permittivity of 5.6.", "VASP then ran DD-RSH-CAM on four of the defect's structures and on the perfect cell, with the atoms held. Those are the states that were stable in r²SCAN or might become so, and the hybrid hasn't tested any other charge. The valence-band top is the perfect cell's highest level, moved by r²SCAN's step from its k-point to the true top, and the gap of 9.3 eV is DD-RSH-CAM's by our DFT code. DD-RSH-CAM's share of exact exchange falls from 100% at short range to 40% at long range, which is the inverse of the crystal's electronic permittivity, and is half way between at 0.3 Å.", "Only the nearest neighbours are listed, so longer bonds may be left out.", "The remaining notes are on the crystal's structure and ground state.", "The gap in r²SCAN is typically 20 to 30% too narrow, by our tests."], "caution": "Some of these results are doubtful; see the notes after them.", "values": {"host_band_gap_eV": 9.26, "stable_charges": [1, 0, -1], "transition_levels": [{"charges": "+1/0", "above_valence_band_eV": 4.01, "below_conduction_band_eV": 5.26}, {"charges": "0/-1", "above_valence_band_eV": 4.7, "below_conduction_band_eV": 4.56}]}, "structure": {"cell": {"a": 7.767}, "sites": [["Sr", "4a", 0, 0, 0], ["N", "8c", 0.3412, 0.3412, 0.3412], ["O", "24d", 0.0273, 0.7296, 0.7806]], "relaxed_in": "r²SCAN", "starting_structure": "a measured one from the Crystallography Open Database"}, "ground_state": {"method": "r²SCAN", "program": "our DFT code", "energy_above_hull_meV_per_atom": 0, "magnetic_order": "none"}, "notes_on_the_results": {"notes": ["As the Fermi level rises through the gap, the defect's charge goes from +1 to 0, then −1. (+1/0) lies 4.01 eV above the valence-band top and 5.26 eV below the conduction-band bottom. (0/−1) lies 4.70 eV above the valence-band top and 4.56 eV below the conduction-band bottom.", "Counting from the valence-band top, the study from r²SCAN's energies, in HSE06's gap of 5.9 eV, has (+1/0) unsettled at 1.13 eV; (0/−1) at 3.61 eV. That puts (0/−1) 2.27 eV below HSE06's conduction-band bottom. That study's energy at a charge of 0 isn't plain r²SCAN's, whose self-interaction tends to spread a carrier. The trapped hole's energy is taken from its orbital, as calculated in the same structure without that carrier.", "At a charge of +1, it has 1 N at 1.49 Å, where O had 1 N at 1.25 Å. At a charge of 0, with one unpaired electron and 84% of the atoms' spin on one N and two O, it has 1 N at 2.05 Å and 2 Sr at 2.48 to 2.56 Å, where O had 1 N at 1.25 Å, and lies 0.4 Å off the site. At a charge of −1, it has 2 Sr at 2.39 Å, 1 N at 2.52 Å and 3 O at 2.66 to 2.77 Å, where O had 1 N at 1.25 Å and 1 O at 2.89 Å, and lies 0.9 Å off the site.", "At a charge of +1, DD-RSH-CAM leaves a force of 2.9 eV/Å, net of any in the perfect cell, on an atom, so that state might gain up to some tenths of an eV by relaxing. With self-interaction taken out, the study in r²SCAN traps a hole 3.61 eV from the valence-band top, at a charge of 0. Methods can differ by half an eV or more on such a carrier, even on one structure.", "In the study in r²SCAN, the last hole at a charge of +1 is bound hardly more deeply, if at all, than one that traps itself in the perfect crystal, which gains 1.00 eV with its self-interaction avoided. So it may belong or pass to the host, and that charge may not be stable. In our tests on nine oxides of Zn, Cd or main-group metals, DD-RSH-CAM's gap was always wider than the measured one, by 0.7 eV on average. So this gap may be too wide, and levels may lie nearer one edge or both than is given."]}, "run_times": {"this_property": ["Our DFT code, r²SCAN DFPT permittivity and Born charges with their ground state (36 atoms, 3×3×3 k-mesh, further k-points of its own for the field's response): 16 s on 16 vCPUs (AMD EPYC).", "Our DFT code, RPA@r²SCAN dielectric matrix at one q-point with its ground state (36 atoms, 1 k-point, 1,955 empty bands, 150 eV screening cutoff): 55 s on 16 vCPUs (AMD EPYC).", "Our DFT code, DD-RSH-CAM single point (36 atoms, 3×3×3 k-mesh): 94 s on 16 vCPUs (AMD EPYC).", "Our DFT code, DD-RSH-CAM's screened stand-in single point with band energies (36 atoms, 3×3×3 k-mesh, bands at 1 k-point): 61 s on 16 vCPUs (AMD EPYC 9R45).", "Our DFT code, r²SCAN single point (36 atoms, 3×3×3 k-mesh): 7 s on 4 vCPUs (Intel Xeon 6975P-C).", "Our DFT code, HSE06 single point (36 atoms, 3×3×3 k-mesh): 44 s on 16 vCPUs (AMD EPYC).", "Our DFT code, HSE06 single point with band energies (36 atoms, 3×3×3 k-mesh, bands at 1 k-point): 76 s on 16 vCPUs (AMD EPYC).", "Our DFT code, r²SCAN single point with band energies (36 atoms, 54 k-points, bands at 4 k-points): 16 s on 4 vCPUs (AMD EPYC).", "Our DFT code, r²SCAN DFPT Γ-point phonons, permittivity and Born charges with their ground state (36 atoms, 3×3×3 k-mesh, further k-points of its own for the field's response): 47 s on 16 vCPUs (AMD EPYC).", "pydefect, finite-size charge corrections, 15 runs: 2 to 3 s each on 4 vCPUs, summing to 40 s.", "Its runs, timed or not, include those on the perfect crystal, and the semilocal search for the defect's structures."]}}